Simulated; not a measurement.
{"formula": "SrTi4O8", "space_group": "P-1", "property": "band gap and magnetic moments under pressure", "method": {"name": "r²SCAN+U (U = 1.4 eV on Ti), from cells of slightly less and more volume with the shape and atoms relaxed, at 0 K", "program": "dft", "known_error": "In our tests of r²SCAN on nine mostly stiff crystals without moments, the gap's dE/d ln V was on average 1.0 eV from the measured one and its dE/dP 7 meV per GPa, though a soft crystal's error per GPa can be many times that, and those tests say nothing of a magnet's slopes."}, "notes": ["The remaining notes are on the crystal's structure and ground state.", "r²SCAN+U can choose the wrong magnetic order, or give one to a crystal that really has none.", "A U can give moments to a compound with one d electron that really has none, as it does the metal SrVO₃, and VO₂, whose ions really pair.", "With a U, an order of the d orbitals can distort a crystal far more than it really does."], "values": {"gap_slope_with_pressure_meV_per_GPa": -37.3, "gap_slope_with_log_volume_eV": 2.89, "least_direct_gap_slope_with_log_volume_eV": 2.47, "log_moment_slope_with_log_volume": 0.23, "hydrostatic_bulk_modulus_GPa": 77.5}, "structure": {"cell": {"a": 6.006, "b": 6.022, "c": 6.625, "alpha": 63.21, "beta": 78.73, "gamma": 60.62}, "sites": [["Sr", "1a", 0, 0, 0], ["Ti", "2i", 0.0101, 0.7191, 0.553], ["Ti", "2i", 0.4984, 0.2485, 0.5053], ["O", "2i", 0.155, 0.3245, 0.6807], ["O", "2i", 0.1575, 0.8432, 0.6777], ["O", "2i", 0.3058, 0.6842, 0.342], ["O", "2i", 0.319, 0.1868, 0.328]], "relaxed_in": "r²SCAN+U (U = 1.4 eV on Ti)", "starting_structure": "a calculated one from the Alexandria database"}, "ground_state": {"method": "r²SCAN+U", "program": "dft", "energy_above_hull_meV_per_atom": 78, "band_gap_eV": 0.85, "magnetic_order": "antiferromagnetic"}, "notes_on_the_results": {"notes": ["With 2% less and more volume (steps of 0.02 in ln V), and the shape and atoms relaxed, in the same magnetic order, the pressure changes by +1.62 and −1.48 GPa, which is a bulk modulus of 77.5 GPa. Each 1% of volume changes a by 0.19%, b by 0.18% and c by 0.50%, and the angles too.", "The r²SCAN+U gap changes by −58 meV when squeezed and by +57 meV when stretched, so dE/d ln V is 2.89 eV and dE/dP is −37.3 meV per GPa.", "The least direct gap changes by −50 meV when squeezed and by +49 meV when stretched, so its dE/d ln V is 2.47 eV and its dE/dP is −31.9 meV per GPa.", "The integral of the spin density's size, which is 0.16 μB per atom, changes by −0.49% when squeezed and by +0.43% when stretched, so d ln m/d ln V is 0.23.", "The remaining notes are on the crystal's structure and ground state.", "The crystal's relaxation began in space group C2/m with 13 atoms in the primitive cell, and didn't keep that symmetry.", "Against the structure on which the magnetic orders were first compared, the lowest one's relaxation shifts atoms by up to 0.07 Å."]}, "run_times": {"this_property": ["r²SCAN+U relaxation in a fixed cell, 9 runs (26 atoms, 108 k-points, spin-polarised): from 3.8 min (4 steps) to 8.6 min (8 steps) on 16 vCPUs (AMD EPYC), summing to 51 min.", "r²SCAN+U single point, 3 runs (13 atoms, spin-polarised): from 26 s (252 k-points) to 39 s (6×6×6 k-mesh) on 16 vCPUs (AMD EPYC), summing to 1.7 min.", "r²SCAN+U single point with band energies, 3 runs (13 atoms, spin-polarised): from 45 s (6×6×6 k-mesh, bands at 106 k-points) to 49 s (252 k-points, bands at 107 k-points) on 16 vCPUs (AMD EPYC), summing to 2.4 min.", "Together these used 15 vCPU-hours."]}}